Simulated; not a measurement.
{"formula": "Sc3Zn2Al", "space_group": "Cmmm", "property": "orbital make-up of the electronic states", "method": {"name": "r²SCAN, with Löwdin's projections of the states", "program": "our DFT code", "known_error": "In our tests on 61 crystals, our DFT code and VASP agreed within 0.05 eV on a centre and 1 point on a share nine times in ten, but another choice of orbitals often changes a share by 10 to 60% of itself, and typically moves a centre by 0.1 eV, or by 0.3 for an early metal's d and 0.7 for a metal's p."}, "notes": ["Our DFT code projects the states on free atoms' orbitals, made orthogonal by Löwdin's method, and our own script averages over energy, so counts and shares are approximate.", "A shell's centre is the mean energy of the middle 80% of its filled states, over all its element's atoms, and its marks are the means around their 10% and 90% points. Its count includes its share of the bonds, so a formally empty shell has one too.", "In our tests against measurement (in arXiv:1505.05245 and arXiv:2007.11150), r²SCAN put the d states of Zn and Cd 1.6 to 3.2 eV too high.", "Energies are from the Fermi level, and states are counted down to −17 eV. A shell may have gaps between its marks, so its centre is a mean and needn't be a level. Weight in a distant band can pull a mark far out, and the centre too.", "Densities of states are of both spins, and are converged to about 5%, except beside narrow peaks and in dips. Those at the Fermi level are averaged over about 0.1 eV, so beside a steep edge they take in its tail.", "The rest of the states lies in shells that aren't named, such as most elements' outer s, or in no orbital, as between the atoms. Most metals' empty p shells aren't projected on, so their neighbours' counts and shares take in part of that weight.", "The d shell of Sc is wide enough to take in part of the neighbours' states, so its weight in the filled states and at the Fermi level can be too high."], "structure": {"cell": {"a": 4.734, "b": 14.221, "c": 3.342}, "sites": [["Sc", "2a", 0, 0, 0], ["Sc", "4i", 0, 0.3294, 0], ["Zn", "4j", 0, 0.1631, 0.5], ["Al", "2c", 0.5, 0, 0.5]], "relaxed_in": "r²SCAN", "starting_structure": "a calculated one from the Alexandria database"}, "values": {"filled_shells": {"Sc 3d": {"electrons_per_atom": 2.1, "centre_eV": -1.64, "lower_mark_eV": -4.7, "upper_mark_eV": -0.2}, "Zn 3d": {"electrons_per_atom": 9.9, "centre_eV": -7.28, "lower_mark_eV": -7.4, "upper_mark_eV": -7.1}, "Al 3p": {"electrons_per_atom": 2.8, "centre_eV": -2.4, "lower_mark_eV": -5.5, "upper_mark_eV": -0.8}}, "states_at_the_fermi_level_per_eV_per_atom": 0.79, "mean_states_per_eV_per_atom_in_ranges_from_the_fermi_level": {"−1.5 to 0 eV": 0.59, "−0.3 to 0 eV": 0.59, "0 to 0.3 eV": 0.71, "0 to 1.5 eV": 0.85}, "shares_at_the_fermi_level_percent": {"Sc 3d": 81, "Al 3p": 5, "Zn 3d": 1, "the rest": 13}, "states_at_the_fermi_level_per_eV_per_atom_of_its_element": {"Sc 3d": 1.29, "Zn 3d": 0.029, "Al 3p": 0.24}}, "ground_state": {"method": "r²SCAN", "program": "our DFT code", "energy_above_hull_meV_per_atom": 0, "magnetic_order": "none"}, "notes_on_the_results": {"notes": ["Within 1.5 eV of the Fermi level the density of states, per eV and atom and averaged over about 0.1 eV, is highest (1.41) at the upper end of that range. Within 1.5 eV of the Fermi level it is lowest (0.37) at +0.65 eV."]}, "run_times": {"this_property": ["Our DFT code, r²SCAN single point with density of states (6 atoms, 704 k-points, 4,500-point k-mesh for the density of states): 20 s on 16 vCPUs (AMD EPYC)."]}}